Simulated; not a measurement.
{"formula": "NdFeGe2", "space_group": "P-1", "property": "plasma frequency and Fermi velocity", "method": {"name": "r²SCAN", "program": "Our DFT code and BoltzTraP2 26.3.1", "known_error": "In our tests on 28 metals, its plasma frequencies missed the measured ones by 13% in the median and were mostly too high, most of all in the magnets Fe and FeSn, at 1.7 and 2.6 times the measured."}, "notes": ["BoltzTraP2 interpolated the bands from 7821 irreducible k-points. The sums over the Fermi surface are at 300 K, without spin–orbit coupling. The plasma frequency is Drude's, unscreened. All electrons are taken to have one mean free path λ, which isn't calculated. Correlations that make electrons heavier are left out.", "These are the figures of the magnetic order that is given, and can change much with that order.", "The remaining notes are on the crystal's structure and ground state.", "Nd is calculated as trivalent, with its 4f electrons held in the core, so their moment and levels are left out. Its PAW file is pslibrary's, regenerated with an added f projector that was set by agreement with VASP.", "r²SCAN puts the magnetic metals Cr, Fe and Co too low in energy beside many of their compounds, so one that has been made can seem unstable, most of all where that element is among its competing phases.", "r²SCAN can give a metal moments that are too large, or that the real one lacks, and can choose the wrong order."], "caution": "The crystal's structure or ground state is in some doubt; see the notes after the results.", "values": {"plasma_frequency_eV": 2.06, "rms_fermi_velocity_1e5_m_per_s": 2.75, "resistivity_times_mean_free_path_1e-16_ohm_m2": 35.3, "lowest_plasma_frequency_eV": 1.69, "highest_plasma_frequency_eV": 2.37, "resistivity_times_mean_free_path_along_best_axis_1e-16_ohm_m2": 27.9, "resistivity_times_mean_free_path_along_worst_axis_1e-16_ohm_m2": 49.0}, "structure": {"cell": {"a": 4.273, "b": 4.418, "c": 8.465, "alpha": 104.19, "beta": 90.04, "gamma": 90.24}, "sites": [["Nd", "2i", 0.2471, 0.1197, 0.2103], ["Fe", "2i", 0.2321, 0.3699, 0.622], ["Ge", "2i", 0.248, 0.445, 0.9075], ["Ge", "2i", 0.2633, 0.7961, 0.5]], "relaxed_in": "r²SCAN", "starting_structure": "a calculated one from the Materials Project"}, "ground_state": {"method": "r²SCAN", "program": "our DFT code", "energy_above_hull_meV_per_atom": 52, "magnetic_order_without_4f_moments": "antiferromagnetic"}, "notes_on_the_results": {"notes": ["The plasma frequency is 2.37 eV at 19° from [1−1−1], 2.06 at 18° from [111] and 1.69 at 20° from b, with a root mean square of 2.06. On their own k-mesh, these sums have 0.41 states per eV and atom at the Fermi level.", "The resistivity times λ is 27.9 × 10⁻¹⁶ Ω m² at 18° from [1−1−1], 34.6 at 19° from [111] and 49.0 at 20° from b, with a harmonic mean of 35.3.", "The remaining notes are on the crystal's structure and ground state.", "The crystal's relaxation began in space group Cmcm with 8 atoms in the primitive cell, and didn't keep that symmetry.", "Against the structure on which the magnetic orders were first compared, the lowest one's relaxation strains the crystal by up to 2.0% and shifts atoms by up to 0.27 Å."]}, "run_times": {"this_property": ["Our DFT code, r²SCAN single point with band energies, 26 runs (16 atoms, 320 k-points, spin-polarised): from 53 s (bands at 122 k-points) to 4.5 min (bands at 602 k-points) on 16 vCPUs, summing to 53 min.", "BoltzTraP2, band interpolation and Boltzmann transport, 4 runs (16 atoms): from 4 s (12 bands, 122 irreducible k-points) to 37 s (14 bands, 2,867 irreducible k-points) on 4 vCPUs, summing to 51 s.", "BoltzTraP2, band interpolation and Boltzmann transport (16 atoms, 14 bands, 7,821 irreducible k-points): 2.9 min on 32 vCPUs (AMD EPYC).", "Together these used 16 vCPU-hours."]}}